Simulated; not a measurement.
{"formula": "CaInIrO6", "space_group": "P-31c", "property": "magnetic moments under pressure", "method": {"name": "r²SCAN, from cells of slightly less and more volume with the shape and atoms relaxed, at 0 K", "program": "dft", "known_error": "In our tests of r²SCAN on three strongly magnetic metals, the net moment's fall with pressure was within 12% of the measured one in two of them, but three times too small in YFe₂, and in 29 crystals whose d ln m/d ln V was 1 or more, another meta-GGA found no magnetic order in half, and typically differed by a factor of two in the rest."}, "notes": ["The values leave out spin–orbit coupling.", "The remaining notes are on the crystal's structure and ground state.", "Without a U, r²SCAN can turn an insulating oxide or halide with moments into a metal.", "The magnetic orders were compared without spin–orbit coupling, which is strong on Ir, and can change which is lowest.", "r²SCAN can give a metal moments that are too large, or that the real one lacks, and can choose the wrong order."], "caution": "The crystal's structure or ground state is in some doubt; see the notes after the results.", "values": {"log_moment_slope_with_log_volume": 0.04, "hydrostatic_bulk_modulus_GPa": 82.2}, "structure": {"cell": {"a": 5.391, "c": 9.562}, "sites": [["Ca", "2b", 0, 0, 0], ["In", "2c", "1/3", "2/3", 0.25], ["Ir", "2d", "2/3", "1/3", 0.25], ["O", "12i", 0.0361, 0.3825, 0.638]], "relaxed_in": "r²SCAN", "starting_structure": "a calculated one from the Alexandria database"}, "ground_state": {"method": "r²SCAN", "program": "dft", "energy_above_hull_meV_per_atom": 120, "magnetic_order": "ferromagnetic"}, "notes_on_the_results": {"notes": ["With 2% less and more volume (steps of 0.02 in ln V), and the shape and atoms relaxed, in the same magnetic order, the pressure changes by +1.72 and −1.57 GPa, which is a bulk modulus of 82.2 GPa. Each 1% of volume changes a by 0.09% and c by 0.81%.", "The integral of the spin density's size, which is 0.23 μB per atom, changes by −0.09% when squeezed and by +0.07% when stretched, so d ln m/d ln V is 0.04. The net moment changes by −0.001 and +0.001 μB per formula unit.", "The remaining notes are on the crystal's structure and ground state.", "The Ir ions lie on a symmetry axis and, by a rough count from the net moment, may have their d level partly filled. Uniform strains that split it led to no clearly lower state, but no run started from a Jahn–Teller distortion that alternates from ion to ion. So r²SCAN could have missed a gap that needs such a distortion, or an order of the orbitals or charges."]}, "run_times": {"this_property": ["r²SCAN relaxation in a fixed cell, 5 runs (18 atoms, 486 k-points, spin-polarised): from 20 s to 36 s (both of those: 1 step) on 16 vCPUs, summing to 2.2 min."]}}